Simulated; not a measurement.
{"formula": "RaPa2S6", "space_group": "P-31m", "property": "electric field gradients and quadrupole couplings", "method": {"name": "r²SCAN+rVV10", "program": "dft", "known_error": "In our tests on 74 crystals, 83 quadrupole couplings of various elements lay typically 10% from the measured ones, and within 25% four times in five, though small ones can be far off."}, "notes": ["The gradients are for atoms at rest. Vzz is the tensor's principal value of largest size. A coupling is the size of eQVzz/h, for the isotope's tabulated quadrupole moment Q (Stone, IAEA, INDC(NDS)-0833, 2021). The gradients are calculated with harder PAW data than usual, which can change the gradients at elements other than Pa by about a tenth.", "Spin–orbit coupling is left out, which can move the gradients at and beside Pa. In our tests it moved some heavy elements' by next to nothing, and Bi's in Bi₂Se₃ by over half.", "The remaining notes are on the crystal's structure and ground state.", "Nearly all the compounds of Ra from which the hull is built are copies of like elements' compounds, so a missing competing phase is likelier than usual.", "Few compounds of Pa have been made, so a missing competing phase is likelier than usual.", "The gap in r²SCAN+rVV10 is typically 20 to 30% too narrow, by our tests.", "With spin–orbit coupling a gap in r²SCAN+rVV10 is usually too narrow, so it needn't be nearer the real one than the gap without."], "structure": {"cell": {"a": 7.027, "c": 6.518}, "sites": [["Ra", "1a", 0, 0, 0], ["Pa", "2d", "1/3", "2/3", 0.5], ["S", "6k", 0.3861, 0, 0.2725]], "relaxed_in": "r²SCAN+rVV10", "starting_structure": "a guess, made by putting other elements into another crystal's structure, with its cell estimated from like compounds, by learned potentials and a fit to DFT's volumes"}, "values": {"sites": {"Ra": {"Vzz_1e21_V_per_m2": 3.03, "asymmetry": 0.0}, "Pa": {"Vzz_1e21_V_per_m2": 1.14, "asymmetry": 0.0, "Vzz_axis": "along c"}, "S": {"Vzz_1e21_V_per_m2": 1.1, "asymmetry": 0.21, "isotope": "33S", "quadrupole_coupling_size_MHz": 1.84, "highest_NQR_line_MHz": 0.929}}}, "ground_state": {"method": "r²SCAN+rVV10", "program": "dft", "energy_above_hull_meV_per_atom": 0, "magnetic_order": "none"}, "run_times": {"this_property": ["r²SCAN+rVV10 single point with electric field gradients (9 atoms, 150 k-points, 800 eV cutoff): 18 s on 16 vCPUs (AMD EPYC)."]}}